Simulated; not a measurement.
{"formula": "GaSnF5", "space_group": "C2/c", "property": "spin–orbit splittings at the band edges", "method": {"name": "r²SCAN with spin–orbit coupling", "program": "dft", "known_error": "In our tests on 11 semiconductors with no atom heavier than tellurium, r²SCAN's split-off energies were typically 5% under the measured ones (in Carrier and Wei, arXiv:cond-mat/0403409), while its gaps are usually too narrow, and its spin splittings have had only one test against measurement (Sakano et al., arXiv:1205.3005)."}, "notes": ["The bands, and so the gap, were made self-consistent with spin–orbit coupling, with no atom moved.", "The crystal has an inversion, which with time reversal keeps every level twofold, so no band's spins are split.", "Coordinates of k are in the reciprocal axes of the conventional cell.", "The remaining notes are on the crystal's structure and ground state.", "The gap of a halide in r²SCAN is typically 25 to 35% too narrow, by our tests."], "caution": "The crystal's structure or ground state is in some doubt; see the notes after the results.", "values": {"r²SCAN_gap_without_the_coupling_eV": 4.24, "r²SCAN_gap_with_the_coupling_eV": 4.21, "valence_top_at": "near k = (0.42, 0.42, 0)", "conduction_bottom_at": "Γ", "valence_spin_splitting_meV": 0, "valence_spin_splitting_coefficient_α_eV_Å": 0, "conduction_spin_splitting_meV": 0, "conduction_spin_splitting_coefficient_α_eV_Å": 0}, "structure": {"cell": {"a": 7.309, "b": 7.459, "c": 7.27, "beta": 98.74}, "sites": [["Ga", "4a", 0, 0, 0], ["Sn", "4e", 0, 0.547, 0.25], ["F", "4e", 0, 0.0852, 0.25], ["F", "8f", 0.082, 0.2308, 0.5953], ["F", "8f", 0.2461, 0.0678, 0.0111]], "relaxed_in": "r²SCAN", "starting_structure": "a calculated one from the Alexandria database"}, "ground_state": {"method": "r²SCAN", "program": "dft", "energy_above_hull_meV_per_atom": 20, "magnetic_order": "none"}, "notes_on_the_results": {"notes": ["Without the coupling, neither edge is a threefold level that lies clear of the other bands, so no split-off energy is given.", "The remaining notes are on the crystal's structure and ground state.", "The crystal's relaxation moved far from the starting structure."]}, "run_times": {"this_property": ["r²SCAN+SOC single point with band energies (14 atoms, 50 k-points, with a search for the band edges over many further k-points): 10 s on 16 vCPUs (AMD EPYC)."]}}